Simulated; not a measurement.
{"formula": "Cu2SnGeAs4", "space_group": "I-4", "property": "plasma frequency and Fermi velocity", "method": {"name": "r²SCAN", "program": "The DFT code and BoltzTraP2 26.3.1", "known_error": "In our tests on 28 metals, its plasma frequencies missed the measured ones by 13% in the median and were mostly too high, most of all in the magnets Fe and FeSn, at 1.7 and 2.6 times the measured."}, "notes": ["BoltzTraP2 interpolated the bands from 168 irreducible k-points. The sums over the Fermi surface are at 300 K, without spin–orbit coupling. The plasma frequency is Drude's, unscreened. All electrons are taken to have one mean free path λ, which isn't calculated. Correlations that make electrons heavier are left out."], "structure": {"cell": {"a": 5.664, "c": 11.226}, "sites": [["Cu", "2a", 0, 0, 0], ["Cu", "2c", 0, 0.5, 0.25], ["Sn", "2b", 0, 0, 0.5], ["Ge", "2d", 0, 0.5, 0.75], ["As", "8g", 0.2208, 0.2349, 0.132]], "relaxed_in": "r²SCAN", "starting_structure": "a calculated one from the Open Quantum Materials Database"}, "values": {"plasma_frequency_eV": 3.97, "rms_fermi_velocity_1e5_m_per_s": 4.88, "resistivity_times_mean_free_path_1e-16_ohm_m2": 17.6, "lowest_plasma_frequency_eV": 3.91, "highest_plasma_frequency_eV": 4.09, "resistivity_times_mean_free_path_along_best_axis_1e-16_ohm_m2": 17.3, "resistivity_times_mean_free_path_along_worst_axis_1e-16_ohm_m2": 17.8}, "ground_state": {"method": "r²SCAN", "program": "dft", "energy_above_hull_meV_per_atom": 40, "magnetic_order": "none"}, "notes_on_the_results": {"notes": ["The plasma frequency is 3.91 eV in the ab plane and 4.09 along c, with a root mean square of 3.97. On their own k-mesh, these sums have 0.57 states per eV and atom at the Fermi level.", "The resistivity times λ is 17.8 × 10⁻¹⁶ Ω m² in the ab plane and 17.3 along c, with a harmonic mean of 17.6."]}, "run_times": {"this_property": ["r²SCAN single point with band energies (8 atoms, 245 k-points, bands at 67 k-points): 27 s on 4 vCPUs (AMD EPYC).", "r²SCAN single point with band energies, 2 runs (8 atoms, 245 k-points): 13 s (bands at 168 k-points) and 18 s (bands at 320 k-points) on 16 vCPUs (AMD EPYC).", "BoltzTraP2, band interpolation and Boltzmann transport, 2 runs (8 atoms, 4 bands): 4 s (67 irreducible k-points) and 5 s (168 irreducible k-points) on 4 vCPUs (AMD EPYC).", "Together these used 11 vCPU-minutes."]}}